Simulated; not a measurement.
{"step": "SiBrCl* → SiBr* + Cl*", "face": "tetragonal MoSi₂(110)", "about": "Part of a network of reactions for the thermal atomic layer deposition of MoSi2 on itself. The slab was cut from the crystal at rev-vdW-DF2's lattice (a = 3.215, c = 7.867 Å), and is 6.8 Å thick, with its lowest 50% of atoms held and Mo and Si outermost. In rev-vdW-DF2 its surface energy is 8% above that of the lowest face that was tried, (112), at chemical potentials midway between those of the film's equilibria with its two neighbouring solids. In rev-vdW-DF2's tests of this slab with Cl, CO and an adatom, a finer k-mesh than the energies' moved an energy of adsorption by up to 0.005 eV (0.2%), a wider cell (where the site was the same) by 0.007 eV (0.3%), and more held layers by 0.04 eV (2.1%), where the percentages are of those energies' mean size. The film is taken to be this form of the crystal, though it may grow in another, or be amorphous.", "method": "Plane-wave PAW DFT in our DFT code. rev-vdW-DF2 made the structures and vibrations, from starts that learned potentials proposed, and r²SCAN+rVV10, optB88-vdW and RPBE are single points on those structures. optB88-vdW is close kin to rev-vdW-DF2, so their agreement shows little, and RPBE has no dispersion, so it binds large fragments too weakly. A star marks what is adsorbed. Each fragment is alone in its cell on a clean face, where a film that grows is crowded and rough. Energies are electronic, with no zero-point energy unless they say so. The slab is Mo28Si56, with its lowest 42 atoms held, in a cell of 1.25 nm² by 25 Å, with a dipole correction. Its k-mesh is 2×2 shifted for structures and 3×3 for energies, which are extrapolated from a Gaussian smearing of 0.2 eV. Each energy had a search for lower electronic states. rev-vdW-DF2's also tested for a magnet, and the other methods have spin only where it found one. Wavenumbers are with the slab held still, so by the reduced mass the stretch of a bond to one of its atoms is too low, by up to about half where that atom is much the lighter. Reactants and products are each at their lowest found, and apart, from runs that aren't among those timed here. Atoms count as bonded within 1.22 times the sum of their covalent radii plus 0.1 Å, and hollows of different stacking aren't told apart.", "search": "The learned potential PET-MAD began 18 scans and 40 guesses with the bonds half made, and refined the lowest, which it also tried at 24 other places. Another learned potential climbed from 32 copies of the lowest tops. DFT tried 3 of the lowest paths, and a lower one may exist. Moves between sites and conformers are taken to be faster than the step. One calculator jumped between all these structures, which is the likely cause of any warning on its trajectory's energy.", "known_errors": ["Against 15 barriers of small molecules on Ru, Rh, Ir and NiAl, derived from measurements (three are those of functionals that match molecular beams, one of them RPBE), the mean absolute error was 0.41 eV (46% of the mean size) in rev-vdW-DF2, 0.50 (55%) in r²SCAN+rVV10, 0.35 (39%) in optB88-vdW and 0.16 (18%) in RPBE. On average rev-vdW-DF2 put the 7 from the gas 0.56 eV (77%) too low, the 5 splittings on the surface 0.29 eV (31%) too low and the 3 recombinations 0.28 eV (22%) too high. In rev-vdW-DF2, 29 differences between them of over 0.2 eV (0.87 on average) were 58% off, and 86% had the right sign. So rev-vdW-DF2 missed our pass mark (0.2 eV and 25%, with differences under 50% off and 85% right in sign). RPBE met it. Trends between faces are barely tested. No measured case had a halogen, a precursor or a large ligand, or was on Mo or a silicide.", "A random 162 steps were searched again on PET-MAD alone, about three times as hard and from another seed. In rev-vdW-DF2 its top was over 0.1 eV lower (about 14% of a typical barrier) in 24, and that much higher in 11. Only 10 of the lower ones were converged saddles that lead to the products, and those were at most 0.5 eV lower.", "As a test of the program alone, VASP made r²SCAN+rVV10 single points on the same structures for 1099 steps of smaller fragments without spin. Its barriers differed from our DFT code's by a mean 0.004 eV (0.6% of their mean size), and by at most 0.03."], "outcome": "The top is a saddle that was converged on DFT's forces, with a negative curvature along its mode. DFT relaxations from its two sides gave the structures before and after it. Those could stop at 0.05 eV/Å, so either may be a shelf and no true minimum. The saddle's mode hardly changes the reacting Cl–Si distance, so it's mainly another motion, such as a turn, a slide or an approach to the slab.", "top_above_the_reactants_eV": {"rev-vdW-DF2": 0.22, "r²SCAN+rVV10": 0.42, "optB88-vdW": 0.2, "RPBE": 0.42, "range": "0.22 eV, 70% of their mean size (0.22 eV without RPBE)"}, "reaction_energy_eV": {"rev-vdW-DF2": -0.31, "r²SCAN+rVV10": -0.15, "optB88-vdW": -0.34, "RPBE": -0.14, "range": "0.20 eV, 85% of their mean size (0.19 eV without RPBE)", "signs": "agree"}, "rates": {"about": "By transition-state theory, at kT/h over the highest in free energy of the top and the two sides, with no tunnelling, diffusion or count of equivalent paths. Where two fragments meet, a constant is per site, and is to be multiplied by both coverages. The adsorbate's atoms vibrate harmonically on a rigid slab, with imaginary modes and those under 50 cm⁻¹ raised to that, which understates the entropy of what is loosely bound.", "°C": [200, 300, 400], "forward": {"rev-vdW-DF2_zero_point_change_to_the_top_eV": -0.02, "rev-vdW-DF2_prefactor_over_the_top_at_300_°C_per_s": "2.5e+12", "log10_rate_constant_per_s": {"rev-vdW-DF2": [10.3, 10.7, 11.0], "r²SCAN+rVV10": [8.2, 8.9, 9.5], "optB88-vdW": [10.4, 10.8, 11.0], "RPBE": [8.1, 8.9, 9.4], "range": [2.3, 1.9, 1.6], "range_without_RPBE": [2.2, 1.9, 1.5]}}, "backward": {"rev-vdW-DF2_zero_point_change_to_the_top_eV": 0.0, "rev-vdW-DF2_prefactor_over_the_top_at_300_°C_per_s": "1.8e+12", "log10_rate_constant_per_s": {"rev-vdW-DF2": [6.7, 7.7, 8.4], "r²SCAN+rVV10": [6.2, 7.3, 8.0], "optB88-vdW": [6.5, 7.5, 8.2], "RPBE": [6.3, 7.3, 8.1], "range": [0.5, 0.4, 0.4], "range_without_RPBE": [0.5, 0.4, 0.4]}}}, "in_rev-vdW-DF2": {"apart": {"SiBrCl*": "Si to 2 Mo and 2 Si; Br to 1 Mo", "Cl*": "Cl to 1 Mo", "SiBr*": "Si to 2 Mo and 2 Si; Br to 1 Mo"}, "along_the_path": {"before": {"eV_against_the_top_on_the_structures_mesh": -0.07, "parting_Cl1–Si2_Å": 2.1, "bonded": "Si to 1 Mo and 2 Si; Br to 1 Mo"}, "top": {"eV_against_the_top_on_the_structures_mesh": 0.0, "parting_Cl1–Si2_Å": 2.17, "bonded": "Si to 1 Mo and 1 Si; Br to 1 Mo"}, "after": {"eV_against_the_top_on_the_structures_mesh": -0.47, "parting_Cl1–Si2_Å": 3.87, "bonded": "Cl to 1 Mo; Si to 2 Mo and 2 Si; Br to 1 Mo"}}, "at_the_top": {"bonds_to_the_slab_Å": {"Si2–Si(s)": [2.43], "Si2–Mo(s)": [2.51], "Br3–Mo(s)": [2.78]}, "own_bonds_Å": {"Cl1–Si2": 2.17, "Si2–Br3": 2.46}, "bader_charge_e": -0.42, "bader_charges_e": {"Cl1": -0.7, "Si2": 0.8, "Br3": -0.52}, "work_function_eV": {"clean": 4.45, "with_it": 4.66}, "d_band_centre_of_the_bonded_atoms_when_clean_eV": -0.11, "largest_move_of_a_slab_atom_Å": 0.21, "wavenumbers_cm-1": "33i 44 65 101 119 136 189 270 394", "structure_Å": "Cl1 0.00 0.00 2.84; Si2 -1.89 0.63 1.96; Br3 -3.08 -1.43 2.61; Si(s) -1.32 -0.38 -0.17; Mo(s) -2.23 2.12 -0.02; Mo(s) -3.11 -2.24 -0.05"}}, "run_times": ["a search for a fragment's poses with the learned potential PET-MAD (87 atoms): 357 s on 16 vCPUs (AMD EPYC).", "a search for a step's saddles with the learned potential PET-MAD (87 atoms): 1,737 s on 16 vCPUs (Intel Xeon).", "rev-vdW-DF2 search for a saddle and its ends in our DFT code, with the learned potential PET-MAD choosing the steps, 2 runs (87 atoms): 776 to 1,132 s each on 16 vCPUs (AMD EPYC, Intel Xeon).", "rev-vdW-DF2 relaxation of a slab in our DFT code (84 atoms): 23 s on 16 vCPUs (AMD EPYC).", "rev-vdW-DF2 single point on a slab in our DFT code, with a search for lower electronic states, 3 runs (84 to 87 atoms): 23 to 313 s each on 16 vCPUs (AMD EPYC).", "r²SCAN+rVV10 single point on a slab in our DFT code, with a search for lower electronic states, 2 runs (84 to 87 atoms): 89 to 107 s each on 16 vCPUs (AMD EPYC).", "optB88-vdW single point on a slab in our DFT code, with a search for lower electronic states, 2 runs (84 to 87 atoms): 34 to 37 s each on 16 vCPUs (AMD EPYC, Intel Xeon).", "RPBE single point on a slab in our DFT code, with a search for lower electronic states, 2 runs (84 to 87 atoms): 37 to 46 s each on 16 vCPUs (AMD EPYC, Intel Xeon).", "searches for saddles and their ends with a learned potential, and not DFT (87 atoms): 14 s on one shared H100.", "rev-vdW-DF2 force constants of an adsorbate by finite differences in our DFT code (87 atoms): 430 s on 16 vCPUs (Intel Xeon)."]}